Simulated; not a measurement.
{"formula": "Pt7Ag", "space_group": "Fm-3m", "property": "relaxed structure and formation energy", "method": {"name": "r²SCAN", "program": "dft", "known_error": "On alloys and other crystals with few anions or none in our tests, it missed measured formation enthalpies by 0.05 eV per atom and volumes by 1.5% on average. Its competing phases and elements may have used any of our builds. Put on one zero, their energies agreed within 0.13 meV per atom in nine of ten, but about one magnetic run in fifty ended in another state."}, "notes": ["A learned potential took the relaxation's first steps, and DFT finished it. No distortion of lower symmetry was looked for, except any that an order of spins or orbitals brings, so the crystal may be unstable against one.", "The values with spin–orbit coupling rest on a further run, with no atom moved. All the others leave it out.", "The hull is built from a list of measured and predicted phases of these elements, in the same method. Most of those were relaxed by a learned potential and then loosely by DFT, which in a few left the potential's cell as it was.", "In our tests the cohesive energies of 22 transition metals missed by 0.4 eV per atom on average, and a compound carries its elements' errors in proportion.", "The states at the Fermi level are averaged over about 0.1 eV.", "A label such as Pt1 counts that element's sites, in the structure's order.", "The formation energy is relative to fcc Pt and fcc Ag.", "Our list of phases has no other structure of this formula, so none was compared."], "values": {"formation_energy_eV_per_atom": -0.015, "energy_above_hull_meV_per_atom": 6, "cohesive_energy_eV_per_atom": 5.34, "band_gap_eV": 0.0, "states_at_fermi_level_per_eV_per_atom": 1.24, "unenhanced_sommerfeld_coefficient_mJ_per_K2_per_mol_of_atoms": 2.92, "density_g_per_cm3": 19.84, "volume_Å3_per_atom": 15.42, "magnetic_order": "none", "formation_energy_with_spin_orbit_eV_per_atom": -0.011, "band_gap_with_spin_orbit_eV": 0.0, "states_at_fermi_level_with_spin_orbit_per_eV_per_atom": 1.31, "dimensions_of_bonding": 3, "is_polar": false, "nearest_neighbours_Å": {"Pt–Ag": 2.79, "Pt–Pt": 2.79}, "neighbours": {"Pt1": "12 Pt at 2.79 Å [cuboctahedron]", "Pt2": "10 Pt at 2.79 Å and 2 Ag at 2.79 Å [cuboctahedron]", "Ag": "12 Pt at 2.79 Å [cuboctahedron]"}, "lowest_mixture_of_other_formulas": [{"formula": "Pt", "share_of_atoms": 0.75}, {"formula": "PtAg", "space_group": "R-3m", "share_of_atoms": 0.25, "formation_energy_eV_per_atom": -0.082, "structure_is_from": "the Materials Project"}], "energy_above_that_mixture_meV_per_atom": 6}, "structure": {"cell": {"a": 7.902}, "sites": [["Pt", "4a", 0, 0, 0], ["Pt", "24d", 0, 0.25, 0.25], ["Ag", "4b", 0.5, 0.5, 0.5]], "relaxed_in": "r²SCAN", "before_relaxation": {"source": "a calculated one from the Alexandria database", "space_group": "Fm-3m", "cell": {"a": 7.97}, "sites": [["Pt", "4a", 0, 0, 0], ["Pt", "24d", 0, 0.25, 0.25], ["Ag", "4b", 0.5, 0.5, 0.5]]}}, "notes_on_the_results": {"notes": ["The relaxed crystal is itself among the listed phases, one built by analogy with a form of Pt₇Cu.", "No lower state came from starting with parallel or opposed spins."]}, "run_times": {"relaxation_and_ground_state": ["The learned potential PET-MAD, first guess at the structure, which DFT may not use (8 atoms): 11 s on 4 vCPUs (AMD EPYC).", "r²SCAN single point, 12 runs: from 4 s (8 atoms, 7×7×7 k-mesh, spin-polarised, light settings) to 46 s (16 atoms, 216 k-points, spin-polarised, light settings) on 4 vCPUs, summing to 2.2 min.", "r²SCAN relaxation (8 atoms, 7×7×7 k-mesh, 5 steps): 6 s on 4 vCPUs (AMD EPYC 9R45).", "r²SCAN single point with band energies (8 atoms, 7×7×7 k-mesh, bands at 72 k-points): 22 s on 4 vCPUs (Intel Xeon Platinum 8259CL).", "r²SCAN single point with density of states (8 atoms, 6×6×6 k-mesh, 12×12×12 k-mesh for the density of states): 6 s on 4 vCPUs (AMD EPYC 9R45).", "r²SCAN+SOC single point with density of states (8 atoms, 6×6×6 k-mesh, 12×12×12 k-mesh for the density of states): 61 s on 4 vCPUs (Intel Xeon Platinum 8259CL).", "Together these used 16 vCPU-minutes."]}}